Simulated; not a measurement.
{"formula": "Lu2Cu2O5", "space_group": "Pna2_1", "property": "surface energy and band edges", "of": {"face": "(1 1 0)", "termination": "CuO, with half a plane of Lu at 0.34 Å, O at 0.43 Å and Lu at 0.88 Å beneath it as cut"}, "method": {"name": "r²SCAN on a slab", "program": "dft", "known_error": "Magnets with a gap are untested, and on ten faces of other crystals ionisation energies were on average 0.8 eV too low in r²SCAN and 0.4 eV off in HSE06, and up to 1.7 and 1.1 too low."}, "notes": ["The slab was started in the crystal's magnetic order, and no other was tried at the face.", "The band edges are the crystal's own, and leave out the face's states in the gap.", "The moments are sizes, for each element's outermost atoms, however deep those lie. Each is within a sphere whose radius is about 0.4 of its atom's shortest bond, so a change in that bond at the face changes the value by that alone.", "The cut isn't flat, but goes round some atoms.", "The slab's atoms weren't shaken in DFT, so any distortion that orders the orbitals at the face may have been missed. In our tests with a U on six faces whose ions have a choice of orbitals, shaking lowered two surface energies, by 12 and 23%.", "The slab is bare and stoichiometric. A learned potential (PET-OMat) chose its cut and starting positions, from which r²SCAN relaxed it, with its middle held. A reconstruction may have been missed.", "The remaining notes are on the crystal's structure and ground state.", "r²SCAN can choose the wrong magnetic order, or give one to a crystal that really has none."], "caution": "Some of these results are doubtful; see the notes after them.", "structure": {"cell": {"a": 10.689, "b": 3.404, "c": 12.34}, "sites": [["Lu", "4a", 0.0423, 0.2174, 0], ["Lu", "4a", 0.208, 0.2168, 0.3288], ["Cu", "4a", 0.0112, 0.3436, 0.7173], ["Cu", "4a", 0.2382, 0.1516, 0.612], ["O", "4a", 0.0712, 0.2806, 0.5665], ["O", "4a", 0.076, 0.724, 0.3572], ["O", "4a", 0.1248, 0.3255, 0.1645], ["O", "4a", 0.1782, 0.2139, 0.7633], ["O", "4a", 0.1743, 0.7193, 0.9723]], "relaxed_in": "r²SCAN", "starting_structure": "a measured one from the Crystallography Open Database", "slab": {"atoms": 216, "thickness_A": 19.5, "surface_cell": {"a": 11.22, "b": 12.34, "gamma": 90.0}}}, "values": {"surface_energy_J_per_m2": 1.21, "ionisation_energy_eV": 4.78, "electron_affinity_eV": 3.31, "gap_at_face_eV": 0.37, "filled_surface_states_above_valence_top_eV": 0.58, "empty_surface_states_below_conduction_bottom_eV": 0.52, "tensile_surface_stress_averaged_over_directions_N_per_m": 0.0, "outer_atoms_move_out_from_slab_middle_A": {"Cu": -0.46, "O": -0.17}, "moment_within_spheres_of_topmost_atoms_μB": {"Cu": 0.36}, "their_moment_within_spheres_in_the_crystal_μB": {"Cu": 0.64}}, "ground_state": {"method": "r²SCAN", "program": "dft", "energy_above_hull_meV_per_atom": 33, "magnetic_order": "antiferromagnetic"}, "notes_on_the_results": {"notes": ["Relaxing forms new Lu–O bonds of 2.10 Å in place of severed ones.", "It moves O atoms by up to 1.1 Å, so the values are of a face that has rearranged, and may no longer end as it was cut.", "HSE06 wasn't run on this slab, and so gives no band edges, but it gives the crystal a gap of 3.63 eV.", "The cut breaks 11.6 Lu–O (2.22 to 2.25 Å) and 1.4 Cu–O (1.95 Å) bonds per nm², besides 4.3 Cu–O (2.78 to 2.80 Å) contacts, for the two new faces together.", "The remaining notes are on the crystal's structure and ground state.", "Without a U, the gap in r²SCAN of a compound with moments on an open d shell can be several times too narrow."]}, "run_times": {"this_property": ["The learned potential PET-OMat, first guess at the structure, which DFT may not use (36 atoms): 10 s on 4 vCPUs (AMD EPYC).", "The learned potential PET-OMat, screening and relaxations of candidate slabs, 5 runs: from 9 s (at most 96 atoms) to 5.1 min (at most 152 atoms, 8 faces) on 16 vCPUs, summing to 12 min.", "r²SCAN relaxation in a fixed cell, 5 runs (spin-polarised, cell with vacuum): from 58 s (36 atoms, 10 k-points, 5 steps) to 13 min (144 atoms, 4 k-points, 9 steps) on 16 vCPUs (AMD EPYC), summing to 28 min.", "r²SCAN relaxation in a fixed cell (216 atoms, 4 k-points, spin-polarised, cell with vacuum, 8 steps): 8.8 min on 32 vCPUs (AMD EPYC).", "r²SCAN single point, 12 runs (spin-polarised): from 31 s (36 atoms, 10 k-points, cell with vacuum) to 8.7 min (144 atoms, 9 k-points, cell with vacuum) on 16 vCPUs (AMD EPYC), summing to 37 min.", "r²SCAN single point (216 atoms, 9 k-points, spin-polarised, cell with vacuum): 9.0 min on 32 vCPUs (AMD EPYC).", "r²SCAN single point with band energies (216 atoms, 9 k-points, bands at 14 k-points, spin-polarised, cell with vacuum): 25 min on 32 vCPUs (AMD EPYC).", "r²SCAN single point with band energies, 3 runs (spin-polarised): from 26 s (36 atoms, 24 k-points, bands at 1 k-point) to 13 min (144 atoms, 15 k-points, bands at 14 k-points, cell with vacuum) on 16 vCPUs (AMD EPYC), summing to 20 min.", "HSE06 single point with band energies (36 atoms, 24 k-points, bands at 6 k-points, spin-polarised): 2.8 min on 32 vCPUs (AMD EPYC).", "HSE06 single point, 2 runs (spin-polarised, cell with vacuum): 4.0 min (36 atoms, 10 k-points) and 19 min (72 atoms, 6 k-points) on 16 vCPUs (AMD EPYC).", "Together these used 56 vCPU-hours.", "These runs were for 3 cuts of its faces together."]}}